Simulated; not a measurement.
{"formula": "YZnInTe3", "space_group": "P2_1/m", "property": "refractive index and optical absorption", "method": {"name": "r²SCAN+rVV10 by independent particles, moved to HSE06's gap, without excitons, local fields, phonons or spin–orbit coupling", "program": "dft", "known_error": "In our tests on 54 crystals with direct gaps over 1.2 eV, it missed the refractive index measured below the gap by 3% on average, while Abbe numbers were about a quarter too high, and absorption near the edge was often only half the measured."}, "notes": ["If p, d or f levels of Te form a band edge, spin–orbit coupling mixes them, which can brighten a weak or forbidden transition, though not one that parity forbids, and can shrink the spread between polarisations.", "The onsets share the error of HSE06's gap. In our tests on 150 semiconductors to which it gave 1 to 4 eV, HSE06 missed the measured gap by 0.3 eV on average, and was up to about 1 eV too narrow in ionic ones.", "Coordinates of k are in the reciprocal axes of the conventional cell.", "The remaining notes are on the crystal's structure and ground state.", "Without spin–orbit coupling, a narrow gap in r²SCAN+rVV10 of a compound of Sb, Te, Hg or Tl can be too wide as well as too narrow."], "caution": "Some of these results are doubtful; see the notes after them.", "values": {"refractive_index_at_long_wavelengths": 3.1, "electronic_permittivity": 9.59, "refractive_index_at_589_nm": 3.63, "refractive_index_at_589_nm_by_polarisation": {"at 27° from c": 3.58, "along b": 3.65, "at 43° from a": 3.66}, "birefringence_at_long_wavelengths": 0.064, "birefringence_at_589_nm": 0.081, "abbe_number": null, "onset_of_direct_absorption_at_1_per_μm_eV": 1.46, "onset_above_band_gap_eV": 0.35, "onset_of_direct_absorption_at_10_per_μm_eV": 2.57, "direct_absorption_at_589_nm_per_μm": 4.0, "efficiency_of_an_ideal_solar_cell_0.5_μm_thick_by_direct_absorption_percent": 22.8}, "structure": {"cell": {"a": 9.376, "b": 4.321, "c": 9.929, "beta": 105.98}, "sites": [["Y", "2e", 0.1727, 0.25, 0.1444], ["Zn", "2e", 0.5843, 0.25, 0.6032], ["In", "2e", 0.7036, 0.25, 0.2189], ["Te", "2e", 0.0484, 0.25, 0.8252], ["Te", "2e", 0.2871, 0.25, 0.476], ["Te", "2e", 0.6003, 0.25, 0.8731]], "relaxed_in": "r²SCAN+rVV10", "starting_structure": "a calculated one from the Open Quantum Materials Database"}, "ground_state": {"method": "r²SCAN+rVV10", "program": "dft", "energy_above_hull_meV_per_atom": 59, "magnetic_order": "none"}, "notes_on_the_results": {"notes": ["Every transition is moved up by 0.29 eV, which makes the least direct gap 1.20 eV, as in HSE06. The band gap in HSE06 is 1.11 eV, and without phonons nothing is absorbed between the two.", "The transition across r²SCAN+rVV10's least direct gap, at the zone-boundary point k = (0.5, 0, −0.5), is forbidden or nearly so: its Kane energy 2|p|²/m is under 0.01 eV. The first transition at that point whose mean Kane energy is 1 eV or more lies 0.77 eV higher.", "Some polarisation reaches 1 per μm at 1.41 eV, and at 1.85 eV all of them do, a spread of 0.44 eV. The first polarisation lies at 30° from c and the last nearly perpendicular to the bc plane, 69° apart.", "Up to 8 eV, the mean ε₂, smoothed by 0.1 eV, has a peak of 16 at 3.9 eV.", "Light of 589 nm lies above the direct gap, so the index there is the real part of a complex one, which we haven't tested and which can change fast with the wavelength. The mean index rises by 0.7057 from 656 to 486 nm, for an Abbe number of 3.7, which doesn't count, since the crystal absorbs at or near those wavelengths.", "Sunlight (AM1.5G) offers 44.0 mA/cm² above the band gap of 1.11 eV, of which a film 500 nm thick on a mirror, with no reflection at its front, absorbs 30.6 by direct transitions. With only the radiative loss of a perfect absorber with that gap, a film's efficiency would be 22.8%.", "Spin–orbit coupling, which is left out, narrows the least direct gap by 0.09 eV, and may move the onsets by as much.", "The remaining notes are on the crystal's structure and ground state.", "The crystal's relaxation moved far from the starting structure."]}, "run_times": {"this_property": ["HSE06 single point with band energies (12 atoms, 48 k-points, bands at 4 k-points): 19 s on 32 vCPUs (AMD EPYC).", "r²SCAN+rVV10 single point with independent-particle optics (12 atoms, 80 k-points, 161 bands, k·p interpolation between the k-points): 22 s on 16 vCPUs (AMD EPYC).", "r²SCAN+rVV10 single point with independent-particle optics (12 atoms, 80 k-points, 1 k-point for the optics, 30 empty bands): 19 s on 16 vCPUs (AMD EPYC).", "Together these used 21 vCPU-minutes."]}}